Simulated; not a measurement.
{"formula": "TaFe2", "space_group": "P6_3/mmc", "property": "electric field gradients and quadrupole couplings", "method": {"name": "r²SCAN", "program": "dft", "known_error": "In our tests on 74 crystals, none a known magnet or with a U, 83 quadrupole couplings lay typically 10% from the measured ones, but small ones can be far off, and in four salts with nearly degenerate d orbitals Fe's Mössbauer splittings were mostly 1.6 to 3 times too large."}, "notes": ["The gradients are for atoms at rest. Vzz is the tensor's principal value of largest size. A coupling is the size of eQVzz/h, for the isotope's tabulated quadrupole moment Q (Stone, IAEA, INDC(NDS)-0833, 2021). A site's number counts its element's sites in the structure's order.", "Spin–orbit coupling is left out, which can move the gradients at and beside Ta. In our tests it moved some heavy elements' by next to nothing, and Bi's in Bi₂Se₃ by over half.", "The gradients are those of the magnetic state, whose order, uneven filling of the orbitals or slight distortion can give a site a gradient or an asymmetry that the structure's symmetry forbids. Where it makes a site's atoms differ, the largest is given. An NQR line leaves out the hyperfine field of that order, which would split it.", "The remaining notes are on the crystal's structure and ground state.", "r²SCAN can give a metal moments that are too large, or that the real one lacks, and can choose the wrong order."], "caution": "Some of these results are doubtful; see the notes after them.", "values": {"sites": {"Ta": {"Vzz_1e21_V_per_m2": -0.26, "asymmetry": 0.0, "Vzz_axis": "along c (towards a neighbouring Ta)", "isotope": "181Ta", "quadrupole_coupling_size_MHz": 19.9, "highest_NQR_line_MHz": 4.27}, "Fe1": {"Vzz_1e21_V_per_m2": -5.46, "asymmetry": 0.0}, "Fe2": {"Vzz_1e21_V_per_m2": -3.89, "asymmetry": 0.52}}}, "structure": {"cell": {"a": 4.863, "c": 7.908}, "sites": [["Ta", "4f", "1/3", "2/3", 0.0577], ["Fe", "2a", 0, 0, 0], ["Fe", "6h", 0.8307, 0.6614, 0.25]], "relaxed_in": "r²SCAN", "starting_structure": "a calculated one from the Materials Project"}, "ground_state": {"method": "r²SCAN", "program": "dft", "energy_above_hull_meV_per_atom": 0, "magnetic_order": "ferromagnetic"}, "notes_on_the_results": {"notes": ["At Ta, a coarser mesh of k-points changes the gradient by 7%.", "By Löwdin's projections, Ta's d orbitals hold 4.18 electrons, and dxy + dx²−y² − (dxz + dyz)/2 − dz² is +0.02, with z along the axis of Vzz. These counts move charge from anions to cations, so they compare only between sites with like neighbours, and to about 0.03 electron. A positive imbalance makes Vzz more positive, but uneven p orbitals, which aren't counted, often outweigh it.", "At Fe1 and Fe2, a coarser mesh of k-points may change the gradient by up to a quarter, or by 0.04 × 10²¹ V/m² where it is small."]}, "run_times": {"this_property": ["r²SCAN single point with electric field gradients, 2 runs (12 atoms, spin-polarised): 19 s (700 k-points) and 31 s (1,352 k-points) on 16 vCPUs (AMD EPYC).", "r²SCAN single point (12 atoms, 700 k-points, spin-polarised): 24 s on 16 vCPUs (AMD EPYC).", "Together these used 20 vCPU-minutes."]}}